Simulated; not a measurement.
{"formula": "C14H14CuN2O6", "space_group": "P-1", "property": "electric field gradients and quadrupole couplings", "method": {"name": "r²SCAN+rVV10", "program": "dft", "known_error": "In our tests on 74 crystals, none a known magnet or with a U, 83 quadrupole couplings lay typically 10% from the measured ones, but small ones can be far off, and in four salts with nearly degenerate d orbitals Fe's Mössbauer splittings were mostly 1.6 to 3 times too large."}, "notes": ["The gradients are for atoms at rest. Vzz is the tensor's principal value of largest size. A coupling is the size of eQVzz/h, for the isotope's tabulated quadrupole moment Q (Stone, IAEA, INDC(NDS)-0833, 2021). A site's number counts its element's sites in the structure's order.", "The gradients are those of the magnetic state, whose order, uneven filling of the orbitals or slight distortion can give a site a gradient or an asymmetry that the structure's symmetry forbids. Where it makes a site's atoms differ, the largest is given. An NQR line leaves out the hyperfine field of that order, which would split it.", "Our tests had no ²H, and no ¹⁴N in a molecule. Where water or a CH₃, NH₃ or NH₄ group turns, a measured coupling is an average, and can be far smaller.", "The remaining notes are on the crystal's structure and ground state.", "r²SCAN binds monovalent Cu in oxides too weakly against divalent Cu and the metal, by about 0.1 eV for each Cu atom in our test against measurement. So it makes Cu₂O unstable against CuO and Cu, though the real one is stable.", "Without a U, the gap in r²SCAN+rVV10 of a compound with moments on an open d shell can be several times too narrow.", "r²SCAN+rVV10 can choose the wrong magnetic order, or give one to a crystal that really has none."], "caution": "Some of these results are doubtful; see the notes after them.", "values": {"sites": {"N1": {"Vzz_1e21_V_per_m2": -6.15, "asymmetry": 0.16, "isotope": "14N", "quadrupole_coupling_size_MHz": 3.04, "highest_NQR_line_MHz": 2.4}, "N2": {"Vzz_1e21_V_per_m2": -6.09, "asymmetry": 0.18, "isotope": "14N", "quadrupole_coupling_size_MHz": 3.01, "highest_NQR_line_MHz": 2.4}, "H1": {"Vzz_1e21_V_per_m2": 2.81, "asymmetry": 0.08, "isotope": "2H", "quadrupole_coupling_size_MHz": 0.194, "highest_NQR_line_MHz": 0.15}, "H2": {"Vzz_1e21_V_per_m2": 2.77, "asymmetry": 0.05, "isotope": "2H", "quadrupole_coupling_size_MHz": 0.191, "highest_NQR_line_MHz": 0.146}, "H3": {"Vzz_1e21_V_per_m2": 2.78, "asymmetry": 0.07, "isotope": "2H", "quadrupole_coupling_size_MHz": 0.192, "highest_NQR_line_MHz": 0.148}, "H4": {"Vzz_1e21_V_per_m2": 2.64, "asymmetry": 0.06, "isotope": "2H", "quadrupole_coupling_size_MHz": 0.183, "highest_NQR_line_MHz": 0.14}, "H5": {"Vzz_1e21_V_per_m2": 2.88, "asymmetry": 0.07, "isotope": "2H", "quadrupole_coupling_size_MHz": 0.199, "highest_NQR_line_MHz": 0.153}, "H6": {"Vzz_1e21_V_per_m2": 2.6, "asymmetry": 0.06, "isotope": "2H", "quadrupole_coupling_size_MHz": 0.18, "highest_NQR_line_MHz": 0.138}, "H7": {"Vzz_1e21_V_per_m2": 2.82, "asymmetry": 0.06, "isotope": "2H", "quadrupole_coupling_size_MHz": 0.195, "highest_NQR_line_MHz": 0.149}, "H8": {"Vzz_1e21_V_per_m2": 2.81, "asymmetry": 0.07, "isotope": "2H", "quadrupole_coupling_size_MHz": 0.194, "highest_NQR_line_MHz": 0.149}, "H9": {"Vzz_1e21_V_per_m2": 2.66, "asymmetry": 0.06, "isotope": "2H", "quadrupole_coupling_size_MHz": 0.184, "highest_NQR_line_MHz": 0.141}, "H10": {"Vzz_1e21_V_per_m2": 2.64, "asymmetry": 0.06, "isotope": "2H", "quadrupole_coupling_size_MHz": 0.183, "highest_NQR_line_MHz": 0.14}, "H11": {"Vzz_1e21_V_per_m2": 3.12, "asymmetry": 0.17, "isotope": "2H", "quadrupole_coupling_size_MHz": 0.216, "highest_NQR_line_MHz": 0.171}, "H12": {"Vzz_1e21_V_per_m2": 2.65, "asymmetry": 0.09, "isotope": "2H", "quadrupole_coupling_size_MHz": 0.183, "highest_NQR_line_MHz": 0.142}, "H13": {"Vzz_1e21_V_per_m2": 2.81, "asymmetry": 0.05, "isotope": "2H", "quadrupole_coupling_size_MHz": 0.194, "highest_NQR_line_MHz": 0.148}, "H14": {"Vzz_1e21_V_per_m2": 3.4, "asymmetry": 0.15, "isotope": "2H", "quadrupole_coupling_size_MHz": 0.235, "highest_NQR_line_MHz": 0.185}, "Cu": {"Vzz_1e21_V_per_m2": -15.1, "asymmetry": 0.14, "Vzz_axis": "at 89° to its shortest bond (to O)", "isotope": "63Cu", "quadrupole_coupling_size_MHz": 80.5, "highest_NQR_line_MHz": 40.4}, "C1": {"Vzz_1e21_V_per_m2": 2.63, "asymmetry": 0.95}, "C2": {"Vzz_1e21_V_per_m2": 3.73, "asymmetry": 0.03}, "C3": {"Vzz_1e21_V_per_m2": 3.63, "asymmetry": 0.29}, "C4": {"Vzz_1e21_V_per_m2": 3.15, "asymmetry": 0.05}, "C5": {"Vzz_1e21_V_per_m2": 3.09, "asymmetry": 0.18}, "C6": {"Vzz_1e21_V_per_m2": 2.81, "asymmetry": 1.0}, "C7": {"Vzz_1e21_V_per_m2": 3.49, "asymmetry": 0.33}, "C8": {"Vzz_1e21_V_per_m2": 2.88, "asymmetry": 0.91}, "C9": {"Vzz_1e21_V_per_m2": 3.29, "asymmetry": 0.13}, "C10": {"Vzz_1e21_V_per_m2": 2.95, "asymmetry": 0.95}, "C11": {"Vzz_1e21_V_per_m2": 3.9, "asymmetry": 0.03}, "C12": {"Vzz_1e21_V_per_m2": 3.21, "asymmetry": 0.44}, "C13": {"Vzz_1e21_V_per_m2": 3.06, "asymmetry": 0.13}, "C14": {"Vzz_1e21_V_per_m2": 3.61, "asymmetry": 0.27}, "O1": {"Vzz_1e21_V_per_m2": -12.7, "asymmetry": 0.37, "isotope": "17O", "quadrupole_coupling_size_MHz": 7.84, "highest_NQR_line_MHz": 2.29}, "O2": {"Vzz_1e21_V_per_m2": -9.45, "asymmetry": 0.99, "isotope": "17O", "quadrupole_coupling_size_MHz": 5.85, "highest_NQR_line_MHz": 1.55}, "O3": {"Vzz_1e21_V_per_m2": -10.2, "asymmetry": 0.81, "isotope": "17O", "quadrupole_coupling_size_MHz": 6.32, "highest_NQR_line_MHz": 1.73}, "O4": {"Vzz_1e21_V_per_m2": -16.1, "asymmetry": 0.98, "isotope": "17O", "quadrupole_coupling_size_MHz": 9.96, "highest_NQR_line_MHz": 2.65}, "O5": {"Vzz_1e21_V_per_m2": -11.6, "asymmetry": 0.52, "isotope": "17O", "quadrupole_coupling_size_MHz": 7.2, "highest_NQR_line_MHz": 2.06}, "O6": {"Vzz_1e21_V_per_m2": 16.5, "asymmetry": 0.99, "isotope": "17O", "quadrupole_coupling_size_MHz": 10.2, "highest_NQR_line_MHz": 2.71}}}, "structure": {"cell": {"a": 8.424, "b": 8.946, "c": 9.839, "alpha": 99.87, "beta": 95.77, "gamma": 93.43}, "sites": [["N", "2i", 0.1159, 0.3003, 0.1649], ["N", "2i", 0.2973, 0.1359, 0.3457], ["H", "2i", 0.0715, 0.8365, 0.7927], ["H", "2i", 0.0833, 0.7501, 0.211], ["H", "2i", 0.1635, 0.0824, 0.497], ["H", "2i", 0.1445, 0.5246, 0.8141], ["H", "2i", 0.2124, 0.8712, 0.0343], ["H", "2i", 0.1847, 0.3436, 0.7297], ["H", "2i", 0.2576, 0.8207, 0.4843], ["H", "2i", 0.2956, 0.4357, 0.1081], ["H", "2i", 0.3123, 0.1306, 0.8103], ["H", "2i", 0.3868, 0.9942, 0.9063], ["H", "2i", 0.4197, 0.4952, 0.8064], ["H", "2i", 0.4377, 0.1738, 0.192], ["H", "2i", 0.4544, 0.7384, 0.3172], ["H", "2i", 0.4685, 0.3075, 0.9458], ["Cu", "2i", 0.2172, 0.3408, 0.36], ["C", "2i", 0.0219, 0.786, 0.8734], ["C", "2i", 0.0268, 0.7374, 0.1051], ["C", "2i", 0.0407, 0.5717, 0.4777], ["C", "2i", 0.0981, 0.8056, 0.0076], ["C", "2i", 0.1188, 0.3491, 0.9337], ["C", "2i", 0.1847, 0.3669, 0.0712], ["C", "2i", 0.2012, 0.4207, 0.8302], ["C", "2i", 0.2491, 0.0407, 0.4271], ["C", "2i", 0.3038, 0.8966, 0.4204], ["C", "2i", 0.4031, 0.093, 0.2564], ["C", "2i", 0.4119, 0.8513, 0.327], ["C", "2i", 0.4211, 0.0934, 0.8614], ["C", "2i", 0.4647, 0.9515, 0.2441], ["C", "2i", 0.4629, 0.4849, 0.5659], ["O", "2i", -0.0029, 0.3005, 0.4699], ["O", "2i", 0.1401, 0.5476, 0.3894], ["O", "2i", 0.337, 0.3975, 0.5493], ["O", "2i", 0.3658, 0.4551, 0.8786], ["O", "2i", 0.4668, 0.4526, 0.3184], ["O", "2i", 0.493, 0.2094, 0.9709]], "relaxed_in": "r²SCAN+rVV10", "starting_structure": "a measured one from the Crystallography Open Database"}, "ground_state": {"method": "r²SCAN+rVV10", "program": "dft", "energy_above_hull_meV_per_atom": 227, "magnetic_order": "ferromagnetic", "kind_of_order_is_decided_in_this_method": false}, "notes_on_the_results": {"notes": ["By Löwdin's projections, Cu's d orbitals hold 9.30 electrons, and dxy + dx²−y² − (dxz + dyz)/2 − dz² is −0.61, with z along the axis of Vzz. These counts move charge from anions to cations, so they compare only between sites with like neighbours, and to about 0.03 electron. A positive imbalance makes Vzz more positive, but uneven p orbitals, which aren't counted, often outweigh it.", "Where the asymmetry is near 1, Vzz's sign and axis say little.", "The remaining notes are on the crystal's structure and ground state.", "The magnetic order is undecided, since the lowest states are too close to rank with confidence."]}, "run_times": {"this_property": ["r²SCAN+rVV10 single point with electric field gradients (74 atoms, 64 k-points, spin-polarised): 2.5 min on 16 vCPUs (AMD EPYC).", "r²SCAN+rVV10 single point (74 atoms, 64 k-points, spin-polarised): 2.5 min on 16 vCPUs (AMD EPYC).", "Together these used 81 vCPU-minutes."]}}